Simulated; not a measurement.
{"formula": "Ti5NiRh4", "space_group": "P4/mmm", "property": "relaxed structure and formation energy", "method": {"name": "r²SCAN", "program": "dft", "known_error": "On magnetic metals in our tests, it missed measured formation enthalpies by 0.08 eV per atom and volumes by 2% on average. Its competing phases and elements may have used any of our builds. Put on one zero, their energies agreed within 0.13 meV per atom in nine of ten, but about one magnetic run in fifty ended in another state."}, "notes": ["DFT took every step of the relaxation. No distortion of lower symmetry was looked for, except any that an order of spins or orbitals brings, so the crystal may be unstable against one.", "The hull is built from a list of measured and predicted phases of these elements, in the same method. Most of those were relaxed by a learned potential and then loosely by DFT, which in a few left the potential's cell as it was.", "In our tests the cohesive energies of 22 transition metals missed by 0.4 eV per atom on average, and a compound carries its elements' errors in proportion.", "The states at the Fermi level are averaged over about 0.1 eV.", "A label such as Ti1 counts that element's sites, in the structure's order.", "The formation energy is relative to ω-Ti (lower in r²SCAN than its usual form), ferromagnetic fcc Ni and fcc Rh.", "Our list of phases has no other structure of this formula, so none was compared.", "r²SCAN can give a metal moments that are too large, or that the real one lacks, and can choose the wrong order."], "caution": "Some of these results are doubtful; see the notes after them.", "values": {"formation_energy_eV_per_atom": -0.688, "energy_above_hull_meV_per_atom": 50, "cohesive_energy_eV_per_atom": 5.67, "band_gap_eV": 0.0, "states_at_fermi_level_per_eV_per_atom": 1.1, "unenhanced_sommerfeld_coefficient_mJ_per_K2_per_mol_of_atoms": 2.59, "density_g_per_cm3": 8.13, "volume_Å3_per_atom": 14.49, "magnetic_order": "antiferromagnetic", "kind_of_order_is_decided_in_this_method": false, "net_moment_μB_per_formula_unit": 0.0, "dimensions_of_bonding": 3, "is_polar": false, "nearest_neighbours_Å": {"Ti–Ni": 2.62, "Ti–Rh": 2.67}, "neighbours": {"Ti1": "8 Rh at 2.67 Å and 6 Ti (2 at 2.98 and 4 at 3.14 Å)", "Ti2": "8 Rh (4 at 2.67 and 4 at 2.68 Å) and 6 Ti (1 at 2.97, 1 at 2.98 and 4 at 3.14 Å)", "Ti3": "4 Ni at 2.62 Å, 4 Rh at 2.67 Å and 6 Ti (1 at 2.79, 1 at 2.97 and 4 at 3.14 Å)", "Ni": "8 Ti at 2.62 Å and 2 Rh at 2.87 Å", "Rh1": "8 Ti (4 at 2.67 and 4 at 2.68 Å) and 6 Rh (1 at 2.97, 1 at 2.99 and 4 at 3.14 Å)", "Rh2": "8 Ti at 2.67 Å, 1 Ni at 2.87 Å and 5 Rh (1 at 2.99 and 4 at 3.14 Å)"}, "shortest_distances_of_other_pairs_Å": {"Ni–Ni": 3.14}, "lowest_mixture_of_other_formulas": [{"formula": "TiRh", "space_group": "Cmcm", "share_of_atoms": 0.667, "formation_energy_eV_per_atom": -0.814, "structure_is_by_analogy": true}, {"formula": "Ti2Rh", "space_group": "I4/mmm", "share_of_atoms": 0.2, "formation_energy_eV_per_atom": -0.667, "structure_is_from": "the Materials Project"}, {"formula": "TiNi3", "space_group": "P6_3/mmc", "share_of_atoms": 0.133, "formation_energy_eV_per_atom": -0.465, "structure_is_from": "the Materials Project"}], "energy_above_that_mixture_meV_per_atom": 50, "lower_form_from_a_second_start": {"space_group": "P4/mmm", "cell": {"a": 2.963, "c": 16.477}, "sites": [["Ti", "1a", 0, 0, 0], ["Ti", "2g", 0, 0, 0.205], ["Ti", "2g", 0, 0, 0.4076], ["Ni", "1d", 0.5, 0.5, 0.5], ["Rh", "2h", 0.5, 0.5, 0.1078], ["Rh", "2h", 0.5, 0.5, 0.3061]]}}, "structure": {"cell": {"a": 3.139, "c": 14.699}, "sites": [["Ti", "1a", 0, 0, 0], ["Ti", "2g", 0, 0, 0.2031], ["Ti", "2g", 0, 0, 0.4052], ["Ni", "1d", 0.5, 0.5, 0.5], ["Rh", "2h", 0.5, 0.5, 0.1011], ["Rh", "2h", 0.5, 0.5, 0.3045]], "relaxed_in": "r²SCAN", "before_relaxation": {"source": "a calculated one from the Alexandria database", "space_group": "P4/mmm", "cell": {"a": 3.119, "c": 15.226}, "sites": [["Ti", "1a", 0, 0, 0], ["Ti", "2g", 0, 0, 0.2037], ["Ti", "2g", 0, 0, 0.4061], ["Ni", "1d", 0.5, 0.5, 0.5], ["Rh", "2h", 0.5, 0.5, 0.101], ["Rh", "2h", 0.5, 0.5, 0.3035]]}}, "notes_on_the_results": {"notes": ["A second start reached a lower form with another magnetic state, so the kind of order isn't decided.", "In a separate calculation of its elastic constants at 0 K, a strain lowered the structure's energy, so it came out mechanically unstable. These values are for it undistorted.", "Started from a learned potential's guess instead, DFT relaxes the crystal into another form, with space group P4/mmm and 14.47 Å³ per atom, which is 12 meV per atom lower, and which the energy above the hull doesn't count. That form is ferromagnetic, with moments of up to 0.48 μB within atomic spheres.", "Neighbours in that form: Ti1 has 8 Rh at 2.75 Å and 6 Ti (4 at 2.96 and 2 at 3.38 Å). Ti2 has 8 Rh (4 at 2.64 and 4 at 2.68 Å) and 6 Ti (4 at 2.96, 1 at 3.34 and 1 at 3.38 Å). Ti3 has 4 Ni at 2.59 Å, 4 Rh at 2.68 Å and 6 Ti (4 at 2.96, 1 at 3.04 and 1 at 3.34 Å). Ni has 8 Ti at 2.59 Å and 4 Ni at 2.96 Å. Rh1 has 8 Ti (4 at 2.64 and 4 at 2.75 Å) and 4 Rh at 2.96 Å. Rh2 has 8 Ti at 2.68 Å and 4 Rh at 2.96 Å. The shortest Ni–Rh distance is 3.19 Å.", "The other values and the later notes are of the crystal, and not of that form."]}, "run_times": {"relaxation_and_ground_state": ["The learned potential PET-OMat, first guess at the structure, which DFT may not use (10 atoms): 8 s on 4 vCPUs (Intel Xeon).", "r²SCAN single point, 11 runs (10 atoms): from 12 s (256 k-points, light settings) to 50 s (576 k-points, spin-polarised) on 4 vCPUs (AMD EPYC), summing to 4.3 min.", "r²SCAN single point, 18 runs (spin-polarised): from 14 s (20 atoms, 144 k-points, light settings) to 2.2 min (40 atoms, 72 k-points, light settings) on 16 vCPUs, summing to 9.5 min.", "r²SCAN relaxation, 7 runs (spin-polarised): from 27 s (10 atoms, 576 k-points, 4 steps) to 71 s (20 atoms, 288 k-points, 4 steps) on 16 vCPUs (AMD EPYC), summing to 4.5 min.", "r²SCAN relaxation (10 atoms, 98 k-points, spin-polarised, 4 steps): 28 s on 4 vCPUs (AMD EPYC).", "r²SCAN single point, 4 runs (spin-polarised, light settings): from 29 s (20 atoms, 144 k-points) to 3.1 min (40 atoms, 108 k-points) on 16 vCPUs, summing to 6.0 min.", "r²SCAN single point with band energies (20 atoms, 324 k-points, bands at 91 k-points, spin-polarised): 2.1 min on 16 vCPUs (Intel Xeon).", "Together these used 6.2 vCPU-hours."]}}